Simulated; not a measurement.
{"formula": "Y2Ir3Sn5", "space_group": "Cmc2_1", "property": "relaxed structure and formation energy", "method": {"name": "r²SCAN", "program": "our DFT code", "known_error": "On alloys and other crystals with few anions or none in our tests, it missed measured formation enthalpies by 0.05 eV per atom and volumes by 1.5% on average. Its competing phases and elements may have used any of our builds. Put on one zero, their energies agreed within 0.13 meV per atom in nine of ten, but about one magnetic run in fifty ended in another state."}, "notes": ["A learned potential took the relaxation's first steps, and DFT finished it. No distortion of lower symmetry was looked for, except any that an order of spins or orbitals brings, so the crystal may be unstable against one.", "The values with spin–orbit coupling rest on a further run, with no atom moved. All the others leave it out. In our tests on six compounds, our DFT code and VASP differed by 0.01 eV per atom on average in the coupling's effect on the formation energy.", "The hull is built from a list of measured and predicted phases of these elements, in the same method. Most of those were relaxed by a learned potential and then loosely by DFT, which in a few left the potential's cell as it was.", "In our tests the cohesive energies of 22 transition metals missed by 0.4 eV per atom on average, and a compound carries its elements' errors in proportion.", "The states at the Fermi level are averaged over about 0.1 eV.", "A label such as Y1 counts that element's sites, in the structure's order.", "The formation energy is relative to hcp Y (ferromagnetic in r²SCAN, unlike the real metal; the moments lower that metal by about 40 meV per Y atom), fcc Ir and grey Sn.", "r²SCAN puts grey tin, the reference for Sn, about 0.1 eV per atom too far below white tin, the metal (against the real difference in Mehl et al., arXiv:2010.07168). So a metal's formation energy can be about 0.1 eV too high for each Sn atom, as our fit to measured intermetallics also finds, with a wide scatter. That changes its energy above the hull only where elemental Sn is a competing phase."], "values": {"formation_energy_eV_per_atom": -0.681, "energy_above_hull_meV_per_atom": 0, "cohesive_energy_eV_per_atom": 5.27, "band_gap_eV": 0.0, "states_at_fermi_level_per_eV_per_atom": 0.4, "unenhanced_sommerfeld_coefficient_mJ_per_K2_per_mol_of_atoms": 0.95, "density_g_per_cm3": 10.6, "volume_Å3_per_atom": 21.11, "magnetic_order": "none", "formation_energy_with_spin_orbit_eV_per_atom": -0.669, "band_gap_with_spin_orbit_eV": 0.0, "states_at_fermi_level_with_spin_orbit_per_eV_per_atom": 0.4, "dimensions_of_bonding": 3, "is_polar": true, "nearest_neighbours_Å": {"Ir–Sn": 2.62, "Y–Ir": 2.86, "Y–Sn": 3.12}, "neighbours": {"Y1": "5 Ir (1 at 2.86, 2 at 3.07 and 2 at 3.35 Å) and 8 Sn at 3.12 to 3.36 Å", "Y2": "10 Sn at 3.15 to 3.66 Å and 5 Ir (2 at 3.22, 2 at 3.54 and 1 at 3.67 Å) [1 more Sn at 4.10 Å]", "Ir1": "6 Sn at 2.67 to 2.87 Å and 3 Y (1 at 2.86 and 2 at 3.22 Å)", "Ir2": "7 Sn at 2.72 to 2.80 Å and 2 Y at 3.54 Å", "Ir3": "5 Sn at 2.62 to 2.78 Å and 4 Y (2 at 3.07 and 2 at 3.35 Å)", "Sn1": "3 Ir (2 at 2.62 and 1 at 2.70 Å), 3 Sn (1 at 3.11 and 2 at 3.31 Å) and 4 Y (2 at 3.15, 1 at 3.33 and 1 at 3.34 Å)", "Sn2": "4 Ir (1 at 2.67, 2 at 2.74 and 1 at 2.80 Å), 5 Sn (1 at 3.12, 2 at 3.19 and 2 at 3.40 Å) and 3 Y (2 at 3.18 and 1 at 3.59 Å)", "Sn3": "3 Ir (2 at 2.72 and 1 at 2.73 Å), 4 Sn (1 at 3.11, 1 at 3.12 and 2 at 3.19 Å) and 3 Y (2 at 3.16 and 1 at 3.52 Å)", "Sn4": "4 Ir (1 at 2.74, 1 at 2.78 and 2 at 2.87 Å), 3 Sn (1 at 3.08 and 2 at 3.40 Å) and 3 Y (2 at 3.36 and 1 at 3.66 Å) [2 more Sn at 3.59 Å]", "Sn5": "4 Ir (1 at 2.71, 2 at 2.76 and 1 at 2.77 Å), 3 Sn (1 at 3.08 and 2 at 3.31 Å) and 5 Y (2 at 3.12, 2 at 3.36 and 1 at 3.43 Å)"}, "shortest_distances_of_other_pairs_Å": {"Y–Y": 3.84}, "lowest_mixture_of_other_formulas": [{"formula": "YIr2Sn4", "space_group": "Pnma", "share_of_atoms": 0.7, "formation_energy_eV_per_atom": -0.542, "structure_is_by_analogy": true}, {"formula": "YIrSn", "space_group": "P-62m", "share_of_atoms": 0.3, "formation_energy_eV_per_atom": -0.91, "structure_is_by_analogy": true}], "energy_above_that_mixture_meV_per_atom": -29}, "structure": {"cell": {"a": 4.404, "b": 26.406, "c": 7.263}, "sites": [["Y", "4a", 0, 0.0238, 0], ["Y", "4a", 0, 0.3284, 0.0248], ["Ir", "4a", 0, 0.1061, 0.7443], ["Ir", "4a", 0, 0.2768, 0.5306], ["Ir", "4a", 0, 0.4498, 0.7793], ["Sn", "4a", 0, 0.0974, 0.3735], ["Sn", "4a", 0, 0.2052, 0.8156], ["Sn", "4a", 0, 0.2096, 0.2443], ["Sn", "4a", 0, 0.3801, 0.4926], ["Sn", "4a", 0, 0.4527, 0.161]], "relaxed_in": "r²SCAN", "before_relaxation": {"source": "a calculated one from the Alexandria database", "space_group": "Cmc2_1", "cell": {"a": 4.429, "b": 26.595, "c": 7.301}, "sites": [["Y", "4a", 0, 0.0232, 0], ["Y", "4a", 0, 0.328, 0.0272], ["Ir", "4a", 0, 0.1058, 0.7458], ["Ir", "4a", 0, 0.2767, 0.532], ["Ir", "4a", 0, 0.4503, 0.7803], ["Sn", "4a", 0, 0.0975, 0.3734], ["Sn", "4a", 0, 0.2051, 0.8156], ["Sn", "4a", 0, 0.2091, 0.2467], ["Sn", "4a", 0, 0.38, 0.4957], ["Sn", "4a", 0, 0.4525, 0.1624]]}}, "notes_on_the_results": {"notes": ["Learned potentials relaxed some other structures of this formula and put them higher, and DFT didn't calculate them. The nearest is in space group Ibam, and is estimated to lie about 120 meV per atom higher.", "The relaxed crystal is itself among the listed phases, one built by analogy with a form of Y₂Rh₃Sn₅.", "No lower state came from starting with parallel spins."]}, "run_times": {"relaxation_and_ground_state": ["The learned potential PET-MAD, first guess at the structure, which DFT may not use (20 atoms): 18 s on 4 vCPUs (AMD EPYC).", "Our DFT code, r²SCAN single point, 2 runs (20 atoms): 43 s (20 k-points, spin-polarised) and 61 s (80 k-points, light settings) on 4 vCPUs (Intel Xeon).", "Our DFT code, r²SCAN single point, 3 runs (20 atoms): from 38 s (288 k-points) to 49 s (80 k-points, spin-polarised, light settings) on 16 vCPUs (Intel Xeon), summing to 2.1 min.", "Our DFT code, r²SCAN relaxation, 2 runs (20 atoms): 75 s (135 k-points, 6 steps) and 91 s (288 k-points, 5 steps) on 16 vCPUs (Intel Xeon).", "Our DFT code, r²SCAN single point with band energies (20 atoms, 120 k-points, bands at 123 k-points): 69 s on 16 vCPUs (Intel Xeon).", "Our DFT code, r²SCAN single point with density of states (20 atoms, 80 k-points, 640-point k-mesh for the density of states): 90 s on 16 vCPUs (Intel Xeon).", "Our DFT code, r²SCAN+SOC single point with density of states (20 atoms, 80 k-points, 640-point k-mesh for the density of states): 3.7 min on 16 vCPUs (Intel Xeon).", "Together these used 3.1 vCPU-hours."]}}